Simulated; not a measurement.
{"formula": "Ba2LaTaO6", "space_group": "P2_1/c", "property": "point defect", "of": {"defect": "N on O's site", "site": ["O", "4e", 0.3227, 0.2395, 0.5391]}, "method": {"name": "r²SCAN supercell at one k-point, searched from several starting structures in PBEsol, corrected for its size, and set against HSE06's band edges", "program": "VASP 6.6.1, with our DFT code for the band edges and the permittivity, and pydefect 0.10.1 for the correction", "known_error": "Twenty-four acceptors' levels were 0.26 eV from measured ones on average, and mostly too deep; formation energies were 0.5 eV off for Schottky and Frenkel pairs, nearly all in halides, and a like calculation of neutral oxygen vacancies was 0.8 eV off."}, "notes": ["The band edges are HSE06's, by our DFT code, 5.1 eV apart. Aligned by the mean electrostatic potential, HSE06's valence-band top lies 0.72 eV below r²SCAN's, and its conduction-band bottom 0.23 eV above r²SCAN's, whose gap is 4.15 eV with the supercell's settings. These values leave out spin–orbit coupling, which narrows the ground state's gap by 0.02 eV. Unless it is said below, a deep level stays put while those edges move, so its depth changes by that edge's shift.", "The remaining notes are on the crystal's structure and ground state.", "In a wide-gap oxide of Ti, V, Nb, Ta, Mo or W, the gap in r²SCAN is typically 0 to 15% below the measured edge of absorption, by our tests."], "caution": "Some of these results are doubtful; see the notes after them.", "structure": {"cell": {"a": 6.165, "b": 6.097, "c": 10.537, "beta": 125.15}, "sites": [["Ba", "4e", 0.2585, 0.0067, 0.752], ["La", "2a", 0, 0, 0], ["Ta", "2d", 0.5, 0, 0.5], ["O", "4e", 0.2029, 0.0045, 0.2737], ["O", "4e", 0.3053, 0.7222, 0.0387], ["O", "4e", 0.3227, 0.2395, 0.5391]], "relaxed_in": "r²SCAN", "starting_structure": "a calculated one from the Materials Project"}, "values": {"stable_charges": null, "transition_levels": null, "formation_energy_with_fermi_level_at_valence_band_top_eV": null, "formation_energy_with_fermi_level_in_mid_gap_eV": null}, "ground_state": {"method": "r²SCAN", "program": "our DFT code", "energy_above_hull_meV_per_atom": 0, "magnetic_order": "none"}, "notes_on_the_results": {"notes": ["Charges from +3 to −1 were calculated, in a supercell of 80 atoms whose images lie 12.2 Å apart. There, at one mean-value k-point, away from Γ, VASP relaxed 18 defect structures with PBEsol, and then, with r²SCAN, the best at each charge that the defect held. A relaxation stops, often at its first step in the second functional, once it is predicted to gain under 4 meV more in the first or 8 meV in the second, and that gain is counted. One that runs out of steps may have up to 50 meV left. The size correction (after Kumagai and Oba) uses a static permittivity of 31 to 47 by axis. Of three sites it is on the one that is lowest at a charge of −1, by 0.01 and 0.06 eV in PBEsol. Its other charges were started only there, and on another site its levels may differ.", "The defect's levels aren't settled, since at a charge of +3 and +2 a run didn't finish or didn't settle.", "The study goes on without counting those runs of the defect, so none of the numbers below is settled. As the Fermi level rises through the gap, the defect's charge goes from +3 to +2, then +1, then −1. (+3/+2) lies 1.18 eV above the valence-band top and 3.92 eV below the conduction-band bottom. (+2/+1) lies 1.88 eV above the valence-band top and 3.21 eV below the conduction-band bottom. (+1/−1) lies 2.07 eV above the valence-band top and 3.02 eV below the conduction-band bottom. It takes more than one electron at once, but there the charge 0 lies 0.05 eV higher, so near that a negative U isn't shown. A missing state could only deepen the acceptor level.", "At a charge of −1, it has 1 Ta at 1.91 Å, 1 La at 2.38 Å and 2 Ba at 2.80 to 2.86 Å, where O had 1 Ta at 2.00 Å, 1 La at 2.39 Å and 2 Ba at 2.76 to 2.87 Å. At a charge of +1, it has 1 O at 1.52 Å, 1 Ta at 2.04 Å and 1 La at 2.51 Å, where O had 1 Ta at 2.00 Å, 1 La at 2.39 Å and 2 Ba at 2.76 to 2.87 Å (of which 2 Ba are now 3.57 to 3.77 Å away), and lies 1.0 Å off the site. At a charge of +2, with one unpaired electron and 62% of the atoms' spin on one N, it has 1 O at 1.37 Å and 1 Ta at 2.12 Å, where O had 1 Ta at 2.00 Å, 1 La at 2.39 Å and 2 Ba at 2.76 to 2.87 Å (of which 2 Ba are now 3.63 to 3.92 Å away and 1 La is now 2.68 Å away), and lies 1.1 Å off the site. At a charge of +3, it has 2 O at 1.45 to 1.51 Å and 1 Ta at 2.06 Å, where O had 1 Ta at 2.00 Å, 1 La at 2.39 Å and 2 Ba at 2.76 to 2.87 Å (of which 2 Ba are now 3.39 to 4.14 Å away and 1 La is now 2.89 Å away), and lies 1.2 Å off the site.", "Formation energy, not settled: 1.63 eV with the Fermi level in mid-gap (−3.02 eV at the valence-band top and −0.92 eV at the conduction-band bottom), under the conditions of growth that favour the defect most, with chemical potentials, counted from the elements at 0 K, of −1.03 eV for N and −4.22 eV for O, in equilibrium with N₂ gas at 1000 K and 1 bar, solid La₂O₃ from the Materials Project and solid Ba₂TaO₃N from OQMD. Where the energy is below zero, the defect would form until it had moved the Fermi level.", "At a charge of 0 the defect can capture an electron from the conduction-band bottom, which frees 3.08 eV. Its luminescence isn't settled, since its levels aren't, so these numbers are only for information. The atoms then move, by 3.9 amu^½ Å in mass-weighted distance, and give 1.36 eV to phonons, so the emission peaks at 1.71 eV. Of that relaxation, 0.37 eV is the correction for the cell's size, mostly for the ions' polarisation beyond it. The motion and its forces are only those within the cell. By the forces that set off that motion, the phonons' mean energy is 45 meV, and so the Huang–Rhys factor is 31. That makes the band 0.58 eV wide at half its height in the cold, and 0.69 eV at 300 K. The two states' parabolas cross 0.54 eV up, which is the classical barrier to capture without light. Any error in HSE06's gap passes into these energies. This capture is at the level (0/−1), 2.02 eV above the valence-band top and 3.08 eV below the conduction-band bottom. That isn't among the levels above, since the state at a charge of 0 misses being stable by 0.05 eV where it comes nearest. In that state, with one unpaired electron and 69% of the atoms' spin on one N, it has 1 Ta at 2.06 Å, 1 La at 2.47 Å and 2 Ba at 2.81 to 2.89 Å, where O had 1 Ta at 2.00 Å, 1 La at 2.39 Å and 2 Ba at 2.76 to 2.87 Å.", "At a charge of +3 and +2 at least one starting structure didn't settle, or rearranged the whole cell, and is left out.", "No charge more positive than +3 was calculated, though it may reach one, so a level may be missing, and the formation energy too high. Only the nearest neighbours are listed, so longer bonds may be left out."]}, "run_times": {"this_property": ["Our DFT code, r²SCAN single point (20 atoms, 36 k-points): 9 s on 4 vCPUs (AMD EPYC).", "Our DFT code, r²SCAN single point (20 atoms, 108 k-points): 12 s on 16 vCPUs (AMD EPYC).", "Our DFT code, HSE06 single point with band energies (20 atoms, 18 k-points, bands at 4 k-points): 1.7 min on 16 vCPUs (AMD EPYC).", "Our DFT code, r²SCAN single point with band energies (20 atoms, 75 k-points, bands at 4 k-points): 13 s on 4 vCPUs (AMD EPYC).", "Our DFT code, r²SCAN DFPT Γ-point phonons, permittivity and Born charges with their ground state (20 atoms, 36 k-points, further k-points of its own for the field's response): 80 s on 16 vCPUs (AMD EPYC).", "pydefect, finite-size charge corrections, 19 runs: 2 to 3 s each on 4 vCPUs, summing to 43 s.", "Its runs, timed or not, include those on the perfect crystal, and any on an element, but not those behind its hull of competing phases."]}}